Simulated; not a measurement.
{"formula": "Sc4CoSn", "space_group": "C2/c", "property": "Mössbauer parameters", "of": {"nucleus": "119Sn"}, "method": {"name": "r²SCAN", "program": "dft", "known_error": "These runs use the DFT code's usual PAW data, as the ground state did."}, "notes": ["The parameters are for atoms at rest. Velocities are for the γ ray of 23.87 keV. The splitting has the sign of eQVzz, for the excited level's tabulated quadrupole moment Q of −132 mb (Stone, IAEA, INDC(NDS)-0833, 2021).", "The hyperfine field rests on the calculated magnetic order, leaves out its orbital and dipolar parts, and isn't given as a value. At Sb in Pd₂MnSb it was 15% too large (Phys. Rev. C 13, OSTI 7362589).", "The isomer shift is against CaSnO₃ or SnO₂, from the density at the nucleus by a straight line that is fitted to the measured shifts of 27 sites. How well it ranks similar crystals hasn't been tested.", "Spin–orbit coupling is left out, which can move the gradients at and beside Sn. In our tests it moved some heavy elements' by next to nothing, and Bi's in Bi₂Se₃ by over half.", "The gradients are those of the magnetic state, whose order, uneven filling of the orbitals or slight distortion can give a site a gradient or an asymmetry that the structure's symmetry forbids.", "The remaining notes are on the crystal's structure and ground state.", "r²SCAN puts the magnetic metals Cr, Fe and Co too low in energy beside many of their compounds, so one that has been made can seem unstable, most of all where that element is among its competing phases.", "r²SCAN can give a metal moments that are too large, or that the real one lacks, and can choose the wrong order."], "caution": "The crystal's structure or ground state is in some doubt; see the notes after the results.", "structure": {"cell": {"a": 8.22, "b": 12.472, "c": 5.525, "beta": 111.72}, "sites": [["Sc", "8f", 0.1089, 0.1647, 0.0607], ["Sc", "8f", 0.2223, 0.4282, 0.3561], ["Co", "4e", 0, 0.0008, 0.25], ["Sn", "4e", 0, 0.6298, 0.25]], "relaxed_in": "r²SCAN", "starting_structure": "a calculated one from the Alexandria database"}, "values": {"sites": {"Sn": {"isomer_shift_mm_per_s": 1.76, "quadrupole_splitting_mm_per_s": -1.11, "Vzz_1e21_V_per_m2": 13.3, "asymmetry": 0.23, "Vzz_axis": "at 76° to its shortest bond (to Sc)", "contact_hyperfine_field_T": null}}}, "ground_state": {"method": "r²SCAN", "program": "dft", "energy_above_hull_meV_per_atom": 49, "magnetic_order": "antiferromagnetic", "kind_of_order_is_decided_in_this_method": false}, "notes_on_the_results": {"notes": ["At Sn the calculation gives a contact hyperfine field of size 6.6 T.", "The remaining notes are on the crystal's structure and ground state.", "The magnetic order is undecided, since the lowest states are too close to rank with confidence."]}, "run_times": {"this_property": ["r²SCAN single point with electric field gradients (24 atoms, 384 k-points, spin-polarised): 19 min on 16 vCPUs (Intel Xeon).", "r²SCAN single point with electric field gradients on a coarser k-mesh as a check (24 atoms, 160 k-points, spin-polarised): 5.3 min on 16 vCPUs (Intel Xeon).", "Together these used 6.4 vCPU-hours."]}}